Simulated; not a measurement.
{"formula": "CoNiSi4", "space_group": "P4/mmm", "property": "lattice thermal conductivity", "of": {"temperature_K": 600}, "method": {"name": "the phonons' Boltzmann equation with three-phonon, four-phonon and isotope scattering but none by electrons, and wave-like tunnelling between branches, on forces from r²SCAN", "program": "The DFT code, phono3py 4.13 and FourPhonon 1.3, with our own scripts for the force constants", "known_error": "In our test on six metals, against the lattice's part in published calculations that have the electrons' scattering, three came within 15% and three were about 2 to 4 times too high, and four carbides and nitrides that we checked for their high values were 4 to 9 times too high."}, "notes": ["The conductivity is the ordered model's. Scattering by disorder is left out, so the disordered alloy's may be several times lower, above all where it mixes unlike masses.", "The conductivity is a mean over directions, for the perfect lattice as it is at 0 K, whether or not that survives to this temperature.", "The force constants were fitted to the forces in 108 randomly displaced supercells, without the long-range forces of Born charges, which need a gap.", "In r²SCAN the crystal has no gap, or one of under 0.1 eV. Heat that electrons carry, which is most of a good metal's, is left out, and so is their scattering of phonons. In our test, InAs, InSb and black phosphorus, whose calculated gaps are under 0.1 eV, came within 13% of their measured conductivities. Cu, TiC and θ-TaN came within 15% of the lattice's part in published calculations that have that scattering, but W was 4 times as high. Al was about 2 to 3.5 times as high as published even without it. TiN, HfN, TaC and NbC, which were checked for their high values, were 4 to 9 times as high as published lattice parts.", "The strongest bonds set the cubic forces' share, which says little of a loosely held atom.", "The carriers' medians are weighted by the heat that each mode carries, and that of the free path needn't be the product of the other two. These medians follow whichever modes still carry the heat, so more scattering can raise them.", "Branches are counted from the lowest at each wavevector.", "The phonons' mesh has 2,025 wavevectors, and a listed mode's share of the heat is that of all its equivalent wavevectors together. The modes nearest Γ also stand for the longer waves that the mesh misses, so their shares, and those of the lowest frequencies, depend on the mesh.", "Tunnelling between branches is in the conductivity, and is left out of the shares of the heat and of the medians. Tunnelling isn't calculated again for any figure in grains, with one isotope or without four-phonon scattering.", "The grains' walls are taken to scatter every phonon.", "The heat capacity and the diffusivity too are the vibrations' alone.", "The supercells' electrons are smeared by 0.2 eV, which weakens any anomaly that comes from the Fermi surface.", "Wavevectors q are in the reciprocal axes of the conventional cell."], "values": {"conductivity_W_per_m_K": 18, "conductivity_by_axis_W_per_m_K": {"a": 18, "b": 18, "c": 17}, "isotopically_pure_conductivity_W_per_m_K": 18, "conductivity_in_100_nm_grains_W_per_m_K": 14, "lattice_thermal_diffusivity_mm2_per_s": 5.7, "isochoric_heat_capacity_MJ_per_m3_K": 3.13, "heat_carriers": {"median_free_path_nm": 14, "median_speed_km_per_s": 4.0, "median_lifetime_ps": 3.6, "percent_of_heat_capacity_that_carries_half_the_heat": 5.1}, "frequency_below_which_heat_is_carried_cm-1": {"50%": 149, "90%": 308}, "percent_of_heat_by_frequency_cm-1": {"0 to 50": 9, "50 to 100": 20, "100 to 150": 21, "150 to 200": 21, "200 to 250": 10, "250 to 300": 7, "300 to 350": 7, "over 350": 4}, "percent_of_heat_by_branch": {"1": 18, "2": 21, "3": 27, "4": 10, "5": 8, "6": 3, "7 to 18": 13}, "modes_that_carry_the_most_heat": [{"branch": 3, "at": "q = (1/15, 0, 0)", "equivalent_wavevectors": 4, "frequency_cm-1": 47, "speed_km_per_s": 7.9, "lifetime_ps": 40, "percent_of_heat": 2.6}, {"branch": 3, "at": "q = (1/15, 0, 1/9)", "equivalent_wavevectors": 8, "frequency_cm-1": 74, "speed_km_per_s": 8.0, "lifetime_ps": 17, "percent_of_heat": 2.2}, {"branch": 3, "at": "q = (1/15, 1/15, 1/9)", "equivalent_wavevectors": 8, "frequency_cm-1": 85, "speed_km_per_s": 7.5, "lifetime_ps": 13, "percent_of_heat": 1.3}, {"branch": 2, "at": "q = (1/15, 0, 0)", "equivalent_wavevectors": 4, "frequency_cm-1": 28, "speed_km_per_s": 4.8, "lifetime_ps": 54, "percent_of_heat": 1.3}, {"branch": 3, "at": "q = (1/15, 1/15, 0)", "equivalent_wavevectors": 4, "frequency_cm-1": 59, "speed_km_per_s": 7.0, "lifetime_ps": 27, "percent_of_heat": 1.2}, {"branch": 2, "at": "q = (1/15, 0, 1/9)", "equivalent_wavevectors": 8, "frequency_cm-1": 39, "speed_km_per_s": 4.4, "lifetime_ps": 30, "percent_of_heat": 1.2}, {"branch": 3, "at": "q = (2/15, 1/15, 1/9)", "equivalent_wavevectors": 16, "frequency_cm-1": 115, "speed_km_per_s": 7.3, "lifetime_ps": 6.7, "percent_of_heat": 1.1}, {"branch": 3, "at": "q = (0, 0, 1/9)", "equivalent_wavevectors": 2, "frequency_cm-1": 50, "speed_km_per_s": 7.1, "lifetime_ps": 30, "percent_of_heat": 1.0}], "heat_capacity_weighted_anharmonic_linewidth_percent_of_frequency": 0.97, "cubic_forces_at_classical_thermal_displacements_percent_of_harmonic": 21, "four_phonon_percent_of_heat_carrying_phonons_scattering": 10, "tunnelling_percent_of_conductivity": 2}, "structure": {"cell": {"a": 3.773, "c": 5.33}, "sites": [["Co", "1a", 0, 0, 0], ["Ni", "1d", 0.5, 0.5, 0.5], ["Si", "4i", 0, 0.5, 0.2458]], "relaxed_in": "r²SCAN", "starting_structure": "an ordered model of a disordered alloy, made by putting other elements into a structure from the Materials Project or the Crystallography Open Database and relaxing it with the learned potential PET-OMat"}, "ground_state": {"method": "r²SCAN", "program": "dft", "energy_above_hull_meV_per_atom": 0, "magnetic_order": "none"}, "notes_on_the_results": {"notes": ["The conductivity would be 14% higher without four-phonon scattering, and 4% lower in the relaxation-time approximation.", "Our own correction for the longest sound waves, which phono3py's mesh samples poorly, gives 6% of the conductivity.", "A separate calculation of its harmonic spectrum, by frozen waves, found no imaginary mode at its own wavevectors."]}, "run_times": {"this_property": ["Drawing of randomly displaced supercells: 1 s on 4 vCPUs (AMD EPYC).", "r²SCAN single point, 108 runs: from 6 s (18 atoms, 80 k-points) to 30 s (30 atoms, 120 k-points) on 16 vCPUs (AMD EPYC), summing to 22 min.", "r²SCAN single point, 4 runs (18 atoms, 75 k-points): 16 to 22 s each on 4 vCPUs (AMD EPYC), summing to 75 s.", "phono3py and FourPhonon, phonon Boltzmann transport with three-phonon scattering and randomly sampled four-phonon processes, after a fit of force constants to given forces (6 atoms, 2,025 three-phonon q-points): 3.1 min on 16 vCPUs (AMD EPYC).", "Together these used 6.8 vCPU-hours."]}}